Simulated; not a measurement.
{"formula": "ScRh2Pt", "space_group": "P4/mmm", "property": "orbital make-up of the electronic states", "method": {"name": "r²SCAN, with Löwdin's projections of the states", "program": "our DFT code", "known_error": "In our tests on 61 crystals, our DFT code and VASP agreed within 0.05 eV on a centre and 1 point on a share nine times in ten, but another choice of orbitals often changes a share by 10 to 60% of itself, and typically moves a centre by 0.1 eV, or by 0.3 for an early metal's d and 0.7 for a metal's p."}, "notes": ["Our DFT code projects the states on free atoms' orbitals, made orthogonal by Löwdin's method, and our own script averages over energy, so counts and shares are approximate.", "A shell's centre is the mean energy of the middle 80% of its filled states, over all its element's atoms, and its marks are the means around their 10% and 90% points. Its count includes its share of the bonds, so a formally empty shell has one too.", "Energies are from the Fermi level, and states are counted down to −12 eV, or −17 for Sc 3d. A shell may have gaps between its marks, so its centre is a mean and needn't be a level. Weight in a distant band can pull a mark far out, and the centre too.", "Densities of states are of both spins, and are converged to about 5%, except beside narrow peaks and in dips. Those at the Fermi level are averaged over about 0.1 eV, so beside a steep edge they take in its tail.", "The rest of the states lies in shells that aren't named, such as most elements' outer s, or in no orbital, as between the atoms. Most metals' empty p shells aren't projected on, so their neighbours' counts and shares take in part of that weight.", "The d shell of Sc is wide enough to take in part of the neighbours' states, so its weight in the filled states and at the Fermi level can be too high.", "These states are calculated without spin–orbit coupling, which would split Pt 5d."], "values": {"filled_shells": {"Sc 3d": {"electrons_per_atom": 1.8, "centre_eV": -2.71, "lower_mark_eV": -5.1, "upper_mark_eV": -0.5}, "Rh 4d": {"electrons_per_atom": 8.3, "centre_eV": -2.46, "lower_mark_eV": -4.8, "upper_mark_eV": -0.7}, "Pt 5d": {"electrons_per_atom": 8.9, "centre_eV": -3.66, "lower_mark_eV": -5.1, "upper_mark_eV": -1.3}}, "states_at_the_fermi_level_per_eV_per_atom": 0.79, "mean_states_per_eV_per_atom_in_ranges_from_the_fermi_level": {"−1.5 to 0 eV": 1.21, "−0.3 to 0 eV": 0.82, "0 to 0.3 eV": 0.77, "0 to 1.5 eV": 0.48}, "shares_at_the_fermi_level_percent": {"Rh 4d": 51, "Sc 3d": 15, "Pt 5d": 13, "the rest": 22}, "states_at_the_fermi_level_per_eV_per_atom_of_its_element": {"Sc 3d": 0.46, "Rh 4d": 0.8, "Pt 5d": 0.4}}, "structure": {"cell": {"a": 3.944, "c": 3.878}, "sites": [["Sc", "1a", 0, 0, 0], ["Rh", "2e", 0, 0.5, 0.5], ["Pt", "1c", 0.5, 0.5, 0]], "relaxed_in": "r²SCAN", "starting_structure": "a calculated one from the Alexandria database"}, "ground_state": {"method": "r²SCAN", "program": "our DFT code", "energy_above_hull_meV_per_atom": 0, "magnetic_order": "none"}, "notes_on_the_results": {"notes": ["Within 1.5 eV of the Fermi level the density of states, per eV and atom and averaged over about 0.1 eV, is highest (1.95) at −1.35 eV. Within 1.5 eV of the Fermi level it is lowest (0.042) at +1.45 eV."]}, "run_times": {"this_property": ["Our DFT code, r²SCAN single point with density of states (4 atoms, 9×9×9 k-mesh, 17×17×17 k-mesh for the density of states): 19 s on 4 vCPUs (AMD EPYC)."]}}